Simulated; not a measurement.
{"reaction": "IrI3 + SiH4 → IrHI2 + SiH3I", "what": "Exchange of I in iridium triiodide with SiH4, giving the hydride and SiH3–I, in the gas", "about": "Each species is calculated as one uncharged molecule in vacuum, in its lowest form found, whatever its form in a real solid, liquid or vapour. Molecules are chosen to fill series, and some have never been made.", "series": ["Exchange of I in MI3 with SiH4, giving the hydride and SiH3–I, in the gas", "Exchange of X in IrX3 with SiH4, giving the hydride and SiH3–X, in the gas", "Exchange of I in IrI3 with a co-reactant, in the gas"], "method": {"program": "The DFT code, in Gaussian basis sets, with all electrons and scalar relativity (X2C).", "structures": "Shapes, conformers and spins were searched with the learned potential OrbMol-v2. The lowest few of each spin were then relaxed in PBE0-D3(BJ), which also gave the harmonic vibrations. That used x2c-TZVPPall on C and H, and the energies' basis on other atoms.", "energies": "Single points on those structures, each with a search for lower electronic states, in x2c-TZVPPall (quadruple zeta from K on) with added diffuse functions, and with no counterpoise correction. Open shells are unrestricted, and so is a singlet where that lowers it. Each species has the spin that is lowest in ωB97M-V, which is the main method. ωB97M(2) is a double hybrid. Its second-order term can fail badly for a partly filled d shell, above all in the first row.", "CCSD(T)": "On restricted Hartree–Fock orbitals, in x2c-TZVPPall, plus MP2's change on going to x2c-QZVPPall with added diffuse functions. Hf to Hg instead have cc-pwCVTZ-PP and cc-pwCVQZ-PP, with core potentials. The valence is correlated, with any shells just under it, and the rest is frozen. It isn't extrapolated to a complete basis. Where CCSD(T)'s reference wasn't Hartree–Fock's lowest determinant, both runs of MP2 kept that reference, by maximum overlap. ", "thermal_terms": "An ideal gas at 1 bar, of rigid rotors with PBE0-D3(BJ)'s unscaled harmonic vibrations. The entropy of modes under about 100 cm⁻¹ is damped by Grimme's formula. Only one conformer counts, so entropies and free energies of floppy molecules are rough. All the methods share these terms, and the spin–orbit shift.", "charges_and_bond_orders": "Intrinsic charges and spin populations come from the DFT code's own form of intrinsic atomic orbitals, and bond orders are Wiberg–Mayer indices in similar orbitals.", "spin_orbit_coupling": "Its shift is that of self-consistent two-component PBE0, in a triple-zeta basis with spin–orbit core potentials on heavy atoms. A light degenerate radical has its first-order lowering instead, and a free F, Cl or Br atom has its hydride's shift plus that lowering (an atom's from the DFT code's built-in PBE atom)."}, "check_against_measurements": "This reaction counts as unchecked, as the check had too few cases like it. On 30 measured exchange enthalpies (nearly all the mean, per ligand, of replacing all of a centre's halides, methyls or hydrides with HF or water), ωB97M-V is off by a mean of 5 kJ/mol (11%), and passes the marks that were set beforehand.", "check_of_the_search": "Of 139 random reactions that were searched again, with 2.5 times the effort and other random starts, 0 of 263 species and 2 of 32 saddles came out over 4 kJ/mol lower. The largest fall in a barrier was 41 kJ/mol (13%). The reaction enthalpies moved by a mean of 0.1 kJ/mol (0.04%). That leaves out 1 whose repeat hadn't ended.", "doubts": ["Some of these results are doubtful; see the notes after them."], "products_less_reactants": {"enthalpy_at_298_K_kJ_per_mol": {"ωB97M-V": -44.4, "PBE0-D3(BJ)": -37.4, "r²SCAN-D4": -32.4, "ωB97M(2)": -27.6, "CCSD(T)": -36.0}, "agreement": "The 5 values agree on its sign. They span 17 kJ/mol, or 38% of ωB97M-V's.", "its_parts_kJ_per_mol": {"ωB97M-V electronic energy": -42.4, "spin–orbit shift": -1.2, "PBE0-D3(BJ) zero-point energy": 0.8, "heating to 298 K": -1.5}, "PBE0-D3(BJ)_entropy_at_298_K_J_per_mol_K": 19, "ωB97M-V_Gibbs_energy_at_1_bar_kJ_per_mol": {"298 K": -50, "500 K": -55, "700 K": -60}, "D3(BJ)_dispersion's_part_of_PBE0's_value_kJ_per_mol": 4.3}, "barrier": {"path": "One step, in the reactant's spin, in which one molecule of silane passes a hydrogen to the centre and takes the ligand, through a four-membered ring. No other mechanism was searched, and one may be faster. Oxidative addition followed by reductive elimination, a common path on a centre with d electrons to spare, wasn't searched.", "no_result": "In 48 tries the learned potential OrbMol-v2 found no saddle point that joins these reactants and products. That doesn't show that there is none."}, "species": [{"species": "IrI3", "name": "iridium triiodide", "formula": "I3Ir", "spin": "triplet", "⟨S²⟩_in_ωB97M-V": 2.022, "spins_tried": ["singlet", "triplet", "quintet"], "electronic_energies_of_other_low_spins_over_this_one_kJ_per_mol": {"singlet": {"ωB97M-V": 2.1, "PBE0-D3(BJ)": 7.9, "r²SCAN-D4": 12.7, "ωB97M(2)": -6.5}, "quintet": {"ωB97M-V": 21.4, "PBE0-D3(BJ)": 18.1, "r²SCAN-D4": 13.8, "ωB97M(2)": 30.3}}, "starts_relaxed": {"by the learned potential": 54, "by DFT, until clearly higher": 15}, "in_PBE0-D3(BJ)": {"bonds_to_the_centre": [{"ligand": "I", "count": 3, "distances_Å": {"Ir–I": 2.482}, "bond_order": 0.95, "relaxed_force_constant_N_per_m": 212, "ligand's_intrinsic_charge_e": -0.15}], "angles_degrees": {"I–Ir–I": [106, 149]}, "centre's_charge_e": {"intrinsic": 0.36, "Bader": 0.25}, "centre's_intrinsic_spin_population": 1.27, "dipole_moment_D": 0.39, "highest_filled_level_eV": -6.78, "orbital_gap_eV": 2.33, "zero_point_energy_kJ_per_mol": 4.8, "entropy_at_298_K_J_per_mol_K": 401, "strongest_harmonic_infrared_bands_[cm⁻¹,km/mol]": [[183, 1], [227, 5], [239, 51]], "atoms_Å": "Ir 0.000 0.000 0.000; I 1.340 -0.901 -1.884; I 0.066 2.470 -0.247; I -1.376 -0.438 2.018"}}, {"species": "SiH4", "name": "silane", "formula": "H4Si", "smiles": "[SiH4]", "spin": "singlet"}, {"species": "IrHI2", "name": "hydridodiiodoiridium", "formula": "HI2Ir", "spin": "triplet", "⟨S²⟩_in_ωB97M-V": 2.018, "spins_tried": ["singlet", "triplet", "quintet"], "electronic_energies_of_other_low_spins_over_this_one_kJ_per_mol": {"broken-symmetry singlet (a mixture of spins, with ⟨S²⟩ = 0.88 in ωB97M-V)": {"ωB97M-V": 19.1, "PBE0-D3(BJ)": 18.0, "r²SCAN-D4": 16.6, "ωB97M(2)": 16.0}}, "starts_relaxed": {"by the learned potential": 42, "by DFT, until clearly higher": 15}, "in_PBE0-D3(BJ)": {"bonds_to_the_centre": [{"ligand": "H", "count": 1, "distances_Å": {"Ir–H": 1.535}, "bond_order": 0.87, "relaxed_force_constant_N_per_m": 346, "ligand's_intrinsic_charge_e": 0.02}, {"ligand": "I", "count": 2, "distances_Å": {"Ir–I": 2.471}, "bond_order": 0.97, "relaxed_force_constant_N_per_m": 226, "ligand's_intrinsic_charge_e": -0.16}], "angles_degrees": {"H–Ir–I": [93], "I–Ir–I": [174]}, "centre's_charge_e": {"intrinsic": 0.3, "Bader": 0.26}, "centre's_intrinsic_spin_population": 1.33, "dipole_moment_D": 0.27, "highest_filled_level_eV": -7.16, "orbital_gap_eV": 2.58, "zero_point_energy_kJ_per_mol": 20.7, "entropy_at_298_K_J_per_mol_K": 354, "strongest_harmonic_infrared_bands_[cm⁻¹,km/mol]": [[251, 50], [498, 7], [2426, 4]], "atoms_Å": "Ir 0.000 0.000 0.000; H -0.419 0.603 -1.348; I -2.211 0.406 1.024; I 2.286 -0.514 -0.783"}}, {"species": "SiH3I", "name": "iodosilane", "formula": "H3ISi", "spin": "singlet", "starts_relaxed": {"by the learned potential": 16, "by DFT, until clearly higher": 3}, "in_PBE0-D3(BJ)": {"bonds_to_the_centre": [{"ligand": "H", "count": 3, "distances_Å": {"Si–H": 1.48}, "bond_order": 0.94, "relaxed_force_constant_N_per_m": 289, "ligand's_intrinsic_charge_e": -0.11}, {"ligand": "I", "count": 1, "distances_Å": {"Si–I": 2.44}, "bond_order": 1.01, "relaxed_force_constant_N_per_m": 189, "ligand's_intrinsic_charge_e": -0.18}], "angles_degrees": {"H–Si–H": [110], "H–Si–I": [108]}, "centre's_charge_e": {"intrinsic": 0.5, "Bader": 2.59}, "dipole_moment_D": 1.17, "highest_filled_level_eV": -7.75, "orbital_gap_eV": 6.81, "zero_point_energy_kJ_per_mol": 66.1, "entropy_at_298_K_J_per_mol_K": 271, "strongest_harmonic_infrared_bands_[cm⁻¹,km/mol]": [[364, 26], [898, 351], [939, 84], [2236, 64], [2254, 135]], "atoms_Å": "Si 0.000 0.000 0.000; H -0.075 -1.368 -0.560; H -1.355 0.510 0.305; H 0.696 0.907 -0.940; I 1.277 -0.087 2.078"}}], "notes_on_the_results": {"doubts": ["The methods disagree on the spin of IrI3: the singlet is lower in ωB97M(2). Every value is for the triplet.", "The DFT code warned of IrI3 in CCSD(T) (reference not lowest), so that method's value is less sure.", "The DFT code warned of IrHI2 in CCSD(T) (reference not lowest), so that method's value is less sure."]}, "run_times": ["search over shapes, conformers and spins, with the learned potential OrbMol-v2, 4 runs (4 to 5 atoms): 10 to 19 s each on 4 vCPUs (AMD EPYC).", "PBE0-D3(BJ) relaxations and vibrations, in the DFT code (4 atoms): 7,726 s on 8 vCPUs (AMD EPYC).", "single points in four functionals, with PBE0's charges and bond orders, in the DFT code, 3 runs (4 atoms): 262 to 513 s each on 8 vCPUs (AMD EPYC).", "PBE0-D3(BJ) relaxations and vibrations, in the DFT code, 3 runs (4 to 5 atoms): 10 to 10,183 s each on 4 vCPUs (AMD EPYC).", "single points in four functionals, with PBE0's charges and bond orders, in the DFT code, 4 runs (4 to 5 atoms): 12 to 552 s each on 4 vCPUs (AMD EPYC).", "PBE0 single points without and with spin–orbit coupling, in the DFT code, 4 runs (4 to 5 atoms): 2 to 137 s each on 4 vCPUs (AMD EPYC).", "CCSD(T) in a triple-zeta basis, and MP2 in a quadruple-zeta one, in the DFT code, 4 runs (4 atoms): 545 to 3,221 s each on 16 vCPUs (AMD EPYC, Intel Xeon).", "CCSD(T) in a triple-zeta basis, and MP2 in a quadruple-zeta one, in the DFT code (5 atoms): 5 s on 4 vCPUs (AMD EPYC).", "CCSD(T) in a triple-zeta basis, and MP2 in a quadruple-zeta one, in the DFT code (5 atoms): 5 s on 8 vCPUs (AMD EPYC).", "search for the saddle point, with the learned potential OrbMol-v2 (9 atoms): 240 s on 4 vCPUs (AMD EPYC)."]}